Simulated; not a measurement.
{"formula": "Mn(AsF6)2", "space_group": "I-42d", "property": "dielectric response", "method": {"name": "r²SCAN+U (U = 1.7 eV on Mn) finite displacements for the vibrations and the Born charges, by forces and Berry phases, and HSE06 perturbation theory for the electronic permittivity, at 0 K, in its magnetic order", "program": "dft", "known_error": "In our tests of this method on magnetic insulators in which HSE06 gave a value, most of them with a U, the electronic permittivity was typically 5% from the measured one (12 crystals, whose mean errors reached 10%), and the static one typically 7% (15, many measured at room temperature, whose mean errors reached 21%)."}, "notes": ["Perturbation theory here doesn't take r²SCAN with spin, so the electronic permittivity is HSE06's, on the same structure.", "The indices and the reflectance, at normal incidence, hold well below the gap and above the vibrations, and the polarisability is by Clausius and Mossotti's relation. A single permittivity is a mean over directions, and the single index and the reflectance follow from the mean electronic permittivity. The principal indices are listed lowest first, and the birefringence is their spread.", "Tensors have x along a and y in the plane of a and b, and a Born tensor is that of the atom at its site's listed position, with a row for each direction of the field. An element's sites are numbered in the structure's order.", "The listed frequencies are harmonic, at Γ and transverse, with each degenerate set given once. Stability away from Γ wasn't calculated.", "The static permittivity is for a cell that keeps its shape, so it leaves out any part from a piezoelectric strain.", "The remaining notes are on the crystal's structure and ground state.", "In our tests on five chlorides and bromides, the gap in r²SCAN with a U was up to 1.5 eV too narrow. We have tested no fluoride, whose gap may be several eV too narrow.", "r²SCAN+U can choose the wrong magnetic order, or give one to a crystal that really has none."], "caution": "Some of these results are doubtful; see the notes after them.", "structure": {"cell": {"a": 7.496, "c": 15.316}, "sites": [["Mn", "4a", 0, 0, 0], ["As", "8c", 0, 0, 0.2185], ["F", "16e", 0.0405, 0.1514, 0.8672], ["F", "16e", 0.0445, 0.1605, 0.7068], ["F", "16e", 0.0634, 0.2287, 0.2158]], "relaxed_in": "r²SCAN+U (U = 1.7 eV on Mn)", "starting_structure": "a measured one from the Crystallography Open Database"}, "values": {"static_permittivity": 4.48, "electronic_permittivity": 1.91, "ionic_permittivity": 2.57, "refractive_index": 1.38, "principal_refractive_indices": [1.376, 1.376, 1.392], "birefringence": 0.016, "reflectance_below_the_gap": 0.026, "electronic_polarisability_Å3_per_formula_unit": 11.9, "static_permittivity_tensor": [[4.2, 0, 0], [0, 4.2, 0], [0, 0, 5.03]], "electronic_permittivity_tensor": [[1.89, 0, 0], [0, 1.89, 0], [0, 0, 1.94]], "born_charges_e": [{"site": "Mn", "mean": 2.47, "tensor": [[2.36, -0.14, 0], [0.14, 2.36, 0], [0, 0, 2.68]]}, {"site": "As", "mean": 3.94, "tensor": [[3.24, -0.02, 0], [0.28, 4.63, 0], [0, 0, 3.94]]}, {"site": "F1", "mean": -0.86, "tensor": [[-0.65, -0.03, -0.04], [-0.07, -0.7, -0.19], [-0.04, -0.18, -1.24]]}, {"site": "F2", "mean": -0.72, "tensor": [[-0.68, -0.06, 0.08], [-0.08, -0.72, 0.23], [0.07, 0.23, -0.77]]}, {"site": "F3", "mean": -1.0, "tensor": [[-0.53, -0.1, 0.01], [-0.14, -1.84, -0.1], [-0.02, -0.16, -0.63]]}], "infrared_active_frequencies_cm-1": [35, 47, 63, 75, 77, 103, 113, 117, 161, 177, 185, 226, 245, 255, 264, 340, 344, 355, 361, 371, 385, 403, 403, 414, 528, 552, 556, 595, 602, 649, 741, 747, 755], "permittivity_that_each_adds": [0.03, 0.04, 0.04, 0.07, 0.0, 0.12, 0.15, 0.01, 0.66, 0.03, 0.45, 0.0, 0.17, 0.0, 0.0, 0.01, 0.0, 0.0, 0.09, 0.22, 0.01, 0.08, 0.01, 0.01, 0.0, 0.0, 0.07, 0.17, 0.0, 0.03, 0.05, 0.04, 0.0], "other_optical_frequencies_cm-1": [76, 90, 94, 101, 107, 127, 171, 221, 225, 230, 250, 262, 268, 340, 348, 356, 365, 367, 379, 395, 408, 418, 527, 542, 580, 652, 654, 659, 751, 752, 764], "highest_polar_longitudinal_frequency_cm-1": 778}, "ground_state": {"method": "r²SCAN+U", "program": "dft", "energy_above_hull_meV_per_atom": 0, "magnetic_order": "antiferromagnetic", "kind_of_order_is_decided_in_this_method": false}, "notes_on_the_results": {"notes": ["Of the 2.57 that the ions add to the mean permittivity, 0.66 comes from the vibration at 161 cm⁻¹ (kinetic energy 80% Mn and 18% F), 0.45 from that at 185 cm⁻¹ (52% Mn and 45% F) and 0.22 from that at 371 cm⁻¹ (61% F and 37% As). The lowest vibration that adds 0.1 or more is at 103 cm⁻¹ (95% F), and adds 0.12. The polar vibrations' mean frequency, weighted by what each adds and taken over inverse squares, is 164 cm⁻¹. That leaves out those under 63 cm⁻¹, which together add only 0.07.", "The lowest optical vibration's kinetic energy is 75% F and 25% As, and the highest one's 74% F and 25% As.", "The stiffness against its softest strain is too small, or too uncertain, to tell whether the structure is mechanically stable.", "For comparison, the crystal was relaxed again and calculated wholly in PBEsol, with a U of 3.9 eV on Mn. Its volume there is 3.4% larger. That gives a mean electronic permittivity of 2.01 and a static one of 4.93, with the lowest vibration at 31 cm⁻¹. That relaxation, and any run in PBEsol with phonons or Berry phases, count in this record's times, but not in its values.", "The remaining notes are on the crystal's structure and ground state.", "The magnetic order is undecided, since the lowest states are too close to rank with confidence.", "The gap depends on the order: in r²SCAN+U and on the same k-points, another state, with a net moment of 5.0 μB per formula unit, has a gap that is 0.16 eV narrower."]}, "run_times": {"this_property": ["r²SCAN+U finite-difference Γ-point phonons with their ground state (30 atoms, 3×3×3 k-mesh, spin-polarised): 41 min on 16 vCPUs (AMD EPYC).", "r²SCAN+U single point with Berry-phase polarisation (30 atoms, 3×3×3 k-mesh, spin-polarised): 5.5 min on 4 vCPUs (AMD EPYC).", "r²SCAN+U single point with Berry-phase polarisation, 23 runs (30 atoms, 3×3×3 k-mesh, spin-polarised): 95 s to 2.9 min each on 16 vCPUs (AMD EPYC), summing to 46 min.", "HSE06 single point (30 atoms, 9 k-points, spin-polarised): 54 s on 16 vCPUs (AMD EPYC).", "HSE06 DFPT permittivity and Born charges with their ground state (30 atoms, 9 k-points, spin-polarised): 11 min on 32 vCPUs (AMD EPYC).", "PBEsol+U single point (30 atoms, 3×3×3 k-mesh, spin-polarised): 40 s on 4 vCPUs (AMD EPYC).", "PBEsol+U single point (30 atoms, 5×5×5 k-mesh, spin-polarised): 22 s on 16 vCPUs (AMD EPYC).", "PBEsol+U relaxation (30 atoms, 3×3×3 k-mesh, spin-polarised, 7 steps): 21 s on 16 vCPUs (AMD EPYC).", "PBEsol+U single point with band energies, 2 runs (30 atoms, 5×5×5 k-mesh, spin-polarised): 31 s (bands at 12 k-points) and 53 s (bands at 51 k-points) on 16 vCPUs (AMD EPYC).", "PBEsol+U DFPT Γ-point phonons, permittivity and Born charges with their ground state (30 atoms, 3×3×3 k-mesh, spin-polarised): 34 min on 16 vCPUs (AMD EPYC).", "Together these used 39 vCPU-hours."]}}